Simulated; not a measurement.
{"formula": "CdBeTe2", "space_group": "Cm", "property": "Seebeck coefficient against doping and temperature", "of": {"carriers": "holes"}, "method": {"name": "Boltzmann equation at a constant relaxation time, on r²SCAN's bands with spin–orbit coupling and without rVV10", "program": "The DFT code and BoltzTraP2 26.3.1", "known_error": "In our only tests with gaps over 1 eV in r²SCAN, on three oxides and TiCoSb, whose gaps reach 2.2 eV, it fell short of all 14 measured coefficients, typically by a third."}, "notes": ["Each mass is that of one parabolic band with as many holes and the same conductivity or Seebeck coefficient.", "The values without an axis are for grains of all orientations side by side. In so low a symmetry the axes are the conductivity's principal ones, which are found anew at each doping and temperature.", "While one sign of carrier conducts, the coefficient depends on how the relaxation time changes with energy, and not on its length. The second set of values has scattering in proportion to the density of states, which in doped crystals missed measurements by more, nearly always falling short, and sometimes had the wrong sign.", "Doping only moves the Fermi level in the static crystal's bands, which is crude at 10²¹ per cm³. Phonon drag and polarons are left out, and whether the crystal can be so doped or so heated isn't calculated.", "The remaining notes are on the crystal's structure and ground state.", "The gap in r²SCAN+rVV10 is typically 20 to 30% too narrow, by our tests.", "With spin–orbit coupling a gap in r²SCAN+rVV10 is usually too narrow, so it needn't be nearer the real one than the gap without."], "values": {"net_doping_per_cm3": [1e+18, 1e+19, 1e+20, 1e+21], "seebeck_coefficient_microvolt_per_K": {"300 K": [380, 197, 77, 35], "600 K": [502, 309, 152, 63], "900 K": [584, 389, 213, 89]}, "seebeck_coefficient_with_scattering_by_density_of_states_microvolt_per_K": {"300 K": [307, 128, 24, 11], "600 K": [411, 219, 66, 19], "900 K": [480, 284, 112, 29]}, "seebeck_coefficient_by_axis_microvolt_per_K": {"best conducting": {"300 K": [382, 198, 71, 39], "600 K": [496, 302, 143, 67], "900 K": [576, 380, 205, 92]}, "second": {"300 K": [383, 202, 85, 24], "600 K": [511, 319, 160, 47], "900 K": [588, 392, 212, 70]}, "third": {"300 K": [364, 187, 90, 37], "600 K": [516, 327, 185, 73], "900 K": [619, 424, 250, 103]}}, "conductivity_over_relaxation_time_1e18_per_ohm_m_s": {"300 K": [0.077, 0.73, 5.5, 37], "600 K": [0.061, 0.6, 5.1, 36], "900 K": [0.051, 0.51, 4.6, 34]}, "conductivity_over_relaxation_time_by_axis_1e18_per_ohm_m_s": {"best conducting": {"300 K": [0.15, 1.4, 11, 62], "600 K": [0.12, 1.1, 9.4, 60], "900 K": [0.094, 0.93, 8.3, 58]}, "second": {"300 K": [0.053, 0.51, 4.2, 29], "600 K": [0.045, 0.44, 4.0, 27], "900 K": [0.039, 0.39, 3.6, 24]}, "third": {"300 K": [0.028, 0.25, 1.8, 21], "600 K": [0.022, 0.21, 1.9, 21], "900 K": [0.02, 0.2, 2.0, 20]}}, "undoped_seebeck_coefficient_microvolt_per_K": {"900 K": -148}, "undoped_seebeck_coefficient_with_scattering_by_density_of_states_microvolt_per_K": {"900 K": 451}, "undoped_seebeck_coefficient_by_axis_microvolt_per_K": {"best conducting": {"900 K": 251}, "second": {"900 K": -701}, "third": {"900 K": 266}}, "undoped_conductivity_over_relaxation_time_1e18_per_ohm_m_s": {"900 K": 3.7e-05}, "undoped_conductivity_over_relaxation_time_by_axis_1e18_per_ohm_m_s": {"best conducting": {"900 K": 5.1e-05}, "second": {"900 K": 4.6e-05}, "third": {"900 K": 1.3e-05}}, "undoped_carriers_of_each_sign_per_cm3": {"900 K": 330000000000000.0}, "fermi_level_below_the_valence_band_top_eV": {"300 K": [-0.05, 0.02, 0.15, 0.41], "600 K": [-0.16, -0.04, 0.12, 0.4], "900 K": [-0.31, -0.13, 0.07, 0.38]}, "conductivity_mass_in_electron_masses": {"300 K": [0.37, 0.39, 0.51, 0.75], "600 K": [0.46, 0.47, 0.55, 0.78], "900 K": [0.55, 0.56, 0.61, 0.83]}, "seebeck_mass_in_electron_masses": {"300 K": [0.41, 0.44, 0.57, 1.2], "600 K": [0.53, 0.55, 0.67, 1.1], "900 K": [0.67, 0.69, 0.77, 1.0]}, "highest_power_factor_over_relaxation_time_1e10_W_per_m_K2_s": {"300 K": 5.1, "600 K": 16, "900 K": 29}, "doping_at_that_power_factor_per_cm3": {"300 K": 6e+20, "600 K": 6e+20, "900 K": 6e+20}, "seebeck_coefficient_at_that_power_factor_microvolt_per_K": {"300 K": 45, "600 K": 86, "900 K": 118}, "with_a_coefficient_of_at_least_100_microvolt_per_K": {"highest_power_factor_over_relaxation_time_1e10_W_per_m_K2_s": {"300 K": 3.3, "600 K": 16}, "doping_at_that_power_factor_per_cm3": {"300 K": 4e+19, "600 K": 4e+20}, "seebeck_coefficient_at_that_power_factor_microvolt_per_K": {"300 K": 112, "600 K": 100}}, "gap_of_these_bands_eV": 1.94}, "structure": {"cell": {"a": 14.109, "b": 4.234, "c": 7.558, "beta": 98.94}, "sites": [["Cd", "2a", 0, 0, 0], ["Cd", "2a", 0.2404, 0, 0.7276], ["Be", "2a", 0.4896, 0, 0.4739], ["Be", "2a", 0.7484, 0, 0.2456], ["Te", "2a", 0.2011, 0, 0.0803], ["Te", "2a", 0.4409, 0, 0.7684], ["Te", "2a", 0.665, 0, 0.5077], ["Te", "2a", 0.9244, 0, 0.3226]], "relaxed_in": "r²SCAN+rVV10", "starting_structure": "a calculated one from the Alexandria database"}, "ground_state": {"method": "r²SCAN+rVV10", "program": "dft", "energy_above_hull_meV_per_atom": 38, "magnetic_order": "none"}, "notes_on_the_results": {"notes": ["The bands have a gap of 1.94 eV, against a gap of 2.14 eV without spin–orbit coupling.", "Within 0.3 eV of their top, the valence bands have maxima at Γ (one valley) and at Γ (one valley, 0.23 eV lower).", "The sums count the calculated bands' states within 1.2 eV of the band edges, with BoltzTraP2's limit on the Fermi function's argument (fd._FD_XMAX) set to 60. For the second set, our script finds the mean squared velocity at each energy in bins of 0.005 meV, on up to eight randomly shifted k-meshes.", "BoltzTraP2 interpolated the bands from 449 k-points that symmetry leaves distinct, and misses further points near the edges by about 2 meV. As a check, the sums were repeated with those further points in the interpolation, with other random shifts. That changes the given tables of Seebeck coefficients and conductivities by 1% or less, with a coefficient's size taken as at least 86 μV/K and at most 500.", "The undoped values hang on the gap, and the coefficient above all on the assumption that electrons and holes have the same relaxation time. At 900 K the two sets disagree even in its sign, so the bands alone don't settle it. At 900 K they hold only for a perfect crystal, since a real one's defects can outnumber so few carriers. At 300 and 600 K so few carriers cross the gap that they aren't given.", "The highest power factor is sought among the dopings of 10¹⁷ to 10²¹ per cm³ that give the coefficient the carriers' own sign, and leave the Fermi level within 0.5 eV of the gap. At 300 and 600 K its coefficient is under 100 μV/K in size, so the carriers' own conduction of heat would leave a poor thermoelectric.", "The remaining notes are on the crystal's structure and ground state.", "Another structure of this formula, one built by analogy in space group I-42d, lies 20 meV per atom below the crystal."]}, "run_times": {"this_property": ["r²SCAN single point, 2 runs (8 atoms): 9 s (48 k-points) and 23 s (200 k-points) on 4 vCPUs (AMD EPYC).", "r²SCAN single point with band energies, 3 runs (8 atoms, 48 k-points): from 12 s (bands at 15 k-points) to 31 s (bands at 97 k-points) on 4 vCPUs (AMD EPYC), summing to 57 s.", "r²SCAN+SOC single point with band energies, 4 runs (8 atoms, 48 k-points): from 21 s (bands at 5 k-points) to 1.9 min (bands at 226 k-points) on 16 vCPUs (Intel Xeon), summing to 4.2 min.", "BoltzTraP2, band interpolation and Boltzmann transport, 2 runs (8 atoms, 18 bands): 80 s (449 irreducible k-points) and 1.8 min (481 irreducible k-points) on 4 vCPUs (AMD EPYC).", "BoltzTraP2, band interpolation and search for valleys (8 atoms, 18 bands, 449 irreducible k-points): 26 s on 4 vCPUs (Intel Xeon).", "Together these used 87 vCPU-minutes."]}}